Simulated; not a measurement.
{"formula": "BaCa2(PO4)2", "space_group": "R-3", "property": "relaxed structure and formation energy", "method": {"name": "r²SCAN", "program": "dft", "known_error": "On oxides and halides in our tests, it missed measured formation enthalpies by 0.07 eV per atom and volumes by 1% on average. Its competing phases and elements may have used any of our builds. Put on one zero, their energies agreed within 0.13 meV per atom in nine of ten, but about one magnetic run in fifty ended in another state."}, "notes": ["A learned potential took the relaxation's first steps, and DFT finished it. No distortion of lower symmetry was looked for, except any that an order of spins or orbitals brings, so the crystal may be unstable against one.", "The hull is built from a list of measured and predicted phases of these elements, in the same method. Most of those were relaxed by a learned potential and then loosely by DFT, which in a few left the potential's cell as it was.", "A label such as O1 counts that element's sites, in the structure's order.", "The formation energy is relative to bcc Ba, fcc Ca, black P (measured enthalpies usually start from red P or else from white P, which lies higher) and O₂ molecules.", "Our list of phases has no other structure of this formula, so none was compared.", "The gap in r²SCAN is typically 20 to 30% too narrow, by our tests."], "values": {"formation_energy_eV_per_atom": -3.103, "energy_above_hull_meV_per_atom": 40, "cohesive_energy_eV_per_atom": 5.85, "band_gap_eV": 6.43, "gap_is_direct": false, "least_direct_gap_eV": 6.46, "density_g_per_cm3": 4.15, "volume_Å3_per_atom": 12.55, "magnetic_order": "none", "dimensions_of_bonding": 3, "is_polar": false, "nearest_neighbours_Å": {"P–O": 1.54, "Ca–O": 2.37, "Ba–O": 2.69}, "neighbours": {"Ba": "12 O (6 at 2.69 and 6 at 3.09 Å)", "Ca": "7 O (3 at 2.37, 1 at 2.55 and 3 at 2.61 Å) [3 more O at 3.07 Å]", "P": "4 O (1 at 1.54 and 3 at 1.55 Å)", "O1": "1 P at 1.54 Å, 1 Ca at 2.55 Å and 3 Ba at 3.09 Å", "O2": "1 P at 1.55 Å, 2 Ca at 2.37 and 2.61 Å and 1 Ba at 2.69 Å"}, "shortest_distances_of_other_pairs_Å": {"Ca–Ca": 3.43, "Ba–P": 3.45}, "lowest_mixture_of_other_formulas": [{"formula": "Ca3(PO4)2", "space_group": "R3", "share_of_atoms": 0.667, "formation_energy_eV_per_atom": -3.138, "structure_is_from": "the Materials Project"}, {"formula": "Ba3(PO4)2", "space_group": "R-3m", "share_of_atoms": 0.333, "formation_energy_eV_per_atom": -3.151, "structure_is_from": "the Materials Project"}], "energy_above_that_mixture_meV_per_atom": 40}, "structure": {"cell": {"a": 5.35, "c": 19.74}, "sites": [["Ba", "3a", 0, 0, 0], ["Ca", "6c", 0, 0, 0.2046], ["P", "6c", 0, 0, 0.4114], ["O", "6c", 0, 0, 0.3336], ["O", "18f", 0.0281, 0.4472, 0.2284]], "relaxed_in": "r²SCAN", "before_relaxation": {"source": "a calculated one from the Open Quantum Materials Database", "space_group": "R-3", "cell": {"a": 5.246, "c": 20.417}, "sites": [["Ba", "3a", 0, 0, 0], ["Ca", "6c", 0, 0, 0.1974], ["P", "6c", 0, 0, 0.4126], ["O", "6c", 0, 0, 0.3374], ["O", "18f", 0.023, 0.4364, 0.2274]]}}, "notes_on_the_results": {"notes": ["Through its 12 O, Ba shares faces with 2 Ca, and edges with 6 Ba, 6 Ca and 6 P. Through its 7 O, Ca shares a face with 1 Ba, edges with 3 Ba and 3 Ca, and corners with 7 P. Through its 4 O, P shares edges with 3 Ba, and corners with 7 Ca.", "No moments survive from a start with parallel spins.", "The band gap is indirect, from the zone-boundary point k = (0, 0, 1.5) to a point near k = (0.25, −0.08, 1.13). The least direct gap lies at a point near k = (0.16, −0.05, 1.29). Here k is in the reciprocal axes of the conventional cell."]}, "run_times": {"relaxation_and_ground_state": ["The learned potential PET-MAD, first guess at the structure, which DFT may not use (13 atoms): 15 s on 4 vCPUs (AMD EPYC).", "r²SCAN single point, 2 runs (13 atoms): 9 s (245 k-points) and 10 s (81 k-points, spin-polarised) on 4 vCPUs (AMD EPYC).", "r²SCAN relaxation (13 atoms, 81 k-points, 6 steps): 10 s on 4 vCPUs (AMD EPYC).", "r²SCAN single point with band energies, 3 runs (13 atoms, 81 k-points): from 10 s (bands at 57 k-points) to 13 s (bands at 69 k-points) on 4 vCPUs (AMD EPYC), summing to 34 s.", "Together these used 5.2 vCPU-minutes."]}}